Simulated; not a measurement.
{"formula": "Nb3Zn3N", "space_group": "Fd-3m", "property": "orbital make-up of the electronic states", "method": {"name": "r²SCAN, with Löwdin's projections of the states", "program": "our DFT code", "known_error": "In our tests on 61 crystals, our DFT code and VASP agreed within 0.05 eV on a centre and 1 point on a share nine times in ten, but another choice of orbitals often changes a share by 10 to 60% of itself, and typically moves a centre by 0.1 eV, or by 0.3 for an early metal's d and 0.7 for a metal's p."}, "notes": ["Our DFT code projects the states on free atoms' orbitals, made orthogonal by Löwdin's method, and our own script averages over energy, so counts and shares are approximate.", "A shell's centre is the mean energy of the middle 80% of its filled states, over all its element's atoms, and its marks are the means around their 10% and 90% points. Its count includes its share of the bonds, so a formally empty shell has one too.", "What a shell has below the lowest energy that is counted, as in the 2s bands of N, O and F, is left out, so its count can be short.", "In our tests against measurement (in arXiv:1505.05245 and arXiv:2007.11150), r²SCAN put the d states of Zn and Cd 1.6 to 3.2 eV too high.", "Energies are from the Fermi level, and states are counted down to −12 eV, or −17 for Zn 3d. A shell may have gaps between its marks, so its centre is a mean and needn't be a level. Weight in a distant band can pull a mark far out, and the centre too.", "Densities of states are of both spins, and are converged to about 5%, except beside narrow peaks and in dips. Those at the Fermi level are averaged over about 0.1 eV, so beside a steep edge they take in its tail.", "The rest of the states lies in shells that aren't named, such as most elements' outer s, or in no orbital, as between the atoms. Most metals' empty p shells aren't projected on, so their neighbours' counts and shares take in part of that weight."], "structure": {"origin_choice": 2, "cell": {"a": 11.621}, "sites": [["Nb", "48f", 0.4431, 0.125, 0.125], ["Zn", "16c", 0, 0, 0], ["Zn", "32e", 0.2067, 0.2067, 0.2067], ["N", "16d", 0.5, 0.5, 0.5]], "relaxed_in": "r²SCAN", "starting_structure": "a calculated one from the Materials Project"}, "values": {"filled_shells": {"Nb 4d": {"electrons_per_atom": 4.3, "centre_eV": -2.46, "lower_mark_eV": -6.4, "upper_mark_eV": -0.5}, "Zn 3d": {"electrons_per_atom": 9.9, "centre_eV": -7.49, "lower_mark_eV": -8.1, "upper_mark_eV": -6.9}, "N 2p": {"electrons_per_atom": 4.0, "centre_eV": -5.94, "lower_mark_eV": -7.2, "upper_mark_eV": -4.2}}, "states_at_the_fermi_level_per_eV_per_atom": 0.58, "mean_states_per_eV_per_atom_in_ranges_from_the_fermi_level": {"−1.5 to 0 eV": 0.58, "−0.3 to 0 eV": 0.49, "0 to 0.3 eV": 0.46, "0 to 1.5 eV": 0.38}, "shares_at_the_fermi_level_percent": {"Nb 4d": 79, "N 2p": 4, "Zn 3d": 2, "the rest": 15}, "states_at_the_fermi_level_per_eV_per_atom_of_its_element": {"Nb 4d": 1.06, "Zn 3d": 0.021, "N 2p": 0.17}}, "ground_state": {"method": "r²SCAN", "program": "our DFT code", "energy_above_hull_meV_per_atom": 0, "magnetic_order": "none"}, "notes_on_the_results": {"notes": ["Within 1.5 eV of the Fermi level the density of states, per eV and atom and averaged over about 0.1 eV, is highest (0.83) at −0.80 eV. It stays above half of that from −2.48 to −0.53 eV, which reaches beyond those 1.5 eV. Within 1.5 eV of the Fermi level it is lowest (0.12) at +0.80 eV."]}, "run_times": {"this_property": ["Our DFT code, r²SCAN single point with density of states (28 atoms, 6×6×6 k-mesh, 10×10×10 k-mesh for the density of states): 55 s on 16 vCPUs (AMD EPYC)."]}}